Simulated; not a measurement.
{"material": "amorphous SiO₂/largely crystalline HfO₂ with an oxide layer of 75% Ac and 25% Gd", "family": "dipole layers between amorphous silica and largely crystalline hafnia", "design": {"dopant": "Gd", "codopant": "Ac", "share": 75}, "added_cations_1e14_per_cm2": {"Ac": 5.44, "Gd": 1.81}, "method": "Learned potentials made this structure. NEP89 quenched the two films, and PET-MAD relaxed them, and then, with every mass set to 25 u, melted the middle of the stack at 5000 K, held it at 3200 K for 4.5 ps, cooled it to 1400 K in 9 ps and then to 100 K, and relaxed it. r²SCAN in VASP at 420 eV (PAW, Γ point, dipole correction) then relaxed it for up to 12 steps, towards 0.12 eV/Å. Atoms tagged 0 stayed where the potentials put them, and those tagged 2 moved as one body. A threshold shift is the vacuum step of a blank, which is the same stack with a layer of HfO₂, less this stack's. The learned potential is poor for open 4f shells, so it melted Y in place of Gd, and only the DFT relaxation tells the two apart. There Gd is trivalent, with its 4f electrons held in the core, so their levels are left out of the gap. Our DFT code has no PAW file of Eu, Gd or Yb with 4f in the core, so VASP calculated these cells. The undoped ones are our DFT code's.", "check_against_measurements": "This method missed its check: for six elements, differences between mean shifts were 0.32 V off, where 0.25 was allowed and predicting no change gives 0.44. That supports a large change's direction, and not its size. The other quantities are unchecked. No measured shift was compared for Ac. Measured with Gd alone, in other stacks: about −0.35 V from a cap of unknown dose, though +0.11 V without the gate's silicon overlayer (Caraveo-Frescas et al., Applied Physics Letters, 2012).", "limits": "There is no silicon channel, gate metal or fixed charge, and the layer was put at the interface by hand. The potentials have no explicit long-range electrostatics. PET-MAD's energies favour large dipoles more than r²SCAN's do, so it probably exaggerates differences between layers. The slab's free faces can set its gap. The melt's height is fixed by an assumed volume for each oxide, which the added thickness mostly repeats.", "note": "This is one small glass. Its step scatters from glass to glass by 0.6 to 1.2 V, depending on the layer, so only the mean of many is a prediction. A state's shares are of its weight inside VASP's PAW spheres, and another division would give other shares.", "zero_of_the_shifts": "The blank only adds HfO₂ to HfO₂, which should shift nothing, yet its vacuum step lies 0.26 ± 0.05 V from that of the stack with no layer, for an unknown cause. So the zero of these shifts is unsure by about that much, and those from the blank were mostly more negative than the measured ones.", "threshold_shift_of_all_cells_V": {"mean": -0.62, "standard_error": 0.065, "cells": 128, "mean_from_the_stack_with_no_layer": -0.355}, "r2SCAN": {"vacuum_step_hafnia_less_silica_eV": 0.576, "slab_gap_eV": 3.515, "highest_filled_state_shares": {"O": 0.91, "Si": 0.0, "Hf": 0.07, "Ac": 0.02, "Gd": 0.0}, "lowest_empty_state_shares": {"O": 0.49, "Si": 0.25, "Hf": 0.02, "Ac": 0.1, "Gd": 0.14}, "threshold_shift_V": -1.349, "largest_force_left_eV_per_angstrom": 0.489, "dopants": {"Ac": {"effective_coordination_number": 5.58, "oxygen_bond_angstrom": 2.533, "share_of_its_oxygens_on_Si": 0.57, "share_of_its_oxygens_on_Hf": 0.53}, "Gd": {"effective_coordination_number": 4.92, "oxygen_bond_angstrom": 2.291, "share_of_its_oxygens_on_Si": 0.7, "share_of_its_oxygens_on_Hf": 0.4}}, "Si_O_Si_bridges": 40, "oxygens_on_one_Si": 16, "O_O_bonds": 0}, "structure_from_the_learned_potentials": {"cell_angstrom": [10.5, 10.5, 30.0], "elements": "O O O O O O Si O O O O Si O Si O O O O O O Si Si O O O Si O O Si Si O O Si O O O Si Si O O O Si O Si O Si O O O O O Si Si Si O O Si Si O Si O Si O Si O O O Si O O O Si O O O Hf O O O Hf Hf Hf O O O Hf Hf O O O O O O O O O O O Hf O O Hf O Hf O Hf O O Hf Hf O O Hf O O Hf Hf Hf O O O O O Hf Hf Hf O O O O O O Hf O O O Hf Hf O O Hf Hf O O O Ac O Ac O O O O Ac Ac Gd O O O O O Ac Ac O Gd", "tags": "10001101011011010100010001101011110100110100101110011000110110110010001012112222121121221212222111111221211221212112211222212111121221121112221211111111111111111111", "positions_angstrom": [[2.358, 6.65, 11.667], [0.661, 9.747, 8.269], [6.392, 0.08, 6.005], [7.056, 6.276, 7.894], [3.702, 2.715, 14.101], [6.872, 4.368, 9.966], [3.548, 4.322, 8.516], [5.395, 3.973, 12.476], [1.014, 5.761, 5.647], [2.014, 9.027, 10.532], [4.133, 1.708, 11.753], [2.032, 4.522, 5.945], [6.244, 1.18, 13.233], [6.881, 9.565, 10.011], [0.21, 8.219, 6.151], [8.715, 2.008, 9.554], [8.786, 9.761, 6.994], [3.495, 5.361, 9.747], [6.623, 9.384, 8.419], [3.448, 2.837, 9.164], [7.683, 5.137, 8.825], [5.214, 0.52, 12.13], [4.848, 4.446, 7.547], [6.923, 8.059, 6.069], [3.56, 4.6, 5.294], [10.4, 6.129, 9.606], [10.245, 3.97, 14.954], [0.083, 6.417, 8.058], [1.538, 10.226, 9.539], [8.781, 2.547, 8.019], [6.56, 8.194, 10.778], [8.618, 4.774, 12.881], [1.356, 7.94, 11.478], [4.426, 9.828, 12.917], [0.452, 0.403, 5.891], [2.766, 4.019, 11.938], [10.4, 6.648, 6.448], [6.131, 1.59, 6.572], [0.913, 5.017, 10.219], [6.056, 4.875, 15.432], [1.228, 3.154, 5.497], [2.39, 5.172, 10.912], [7.602, 1.926, 7.131], [0.953, 1.858, 6.458], [0.036, 7.392, 10.684], [5.069, 4.354, 5.94], [8.826, 5.874, 9.831], [5.962, 0.225, 10.706], [8.882, 1.536, 12.026], [2.431, 1.623, 7.067], [10.278, 2.245, 7.512], [4.029, 3.137, 12.554], [9.31, 0.889, 10.631], [3.51, 1.493, 8.259], [5.62, 2.829, 5.62], [5.017, 1.381, 7.725], [9.455, 5.149, 14.231], [9.998, 3.28, 16.496], [8.871, 6.285, 5.961], [6.864, 6.252, 15.175], [0.438, 0.633, 10.372], [7.275, 6.494, 6.303], [3.172, 5.445, 14.7], [0.016, 8.11, 14.188], [2.263, 4.556, 7.557], [8.531, 4.134, 7.887], [8.477, 9.972, 10.326], [10.399, 9.663, 6.824], [6.222, 5.468, 5.548], [3.064, 0.186, 9.068], [1.091, 8.501, 12.959], [7.186, 9.444, 6.884], [6.018, 1.81, 18.845], [4.033, 10.187, 24.694], [6.073, 9.921, 15.597], [9.143, 7.836, 20.571], [9.27, 2.54, 22.693], [7.53, 7.747, 24.649], [7.535, 10.189, 24.697], [5.781, 3.788, 24.277], [5.656, 2.727, 20.611], [7.532, 1.129, 23.172], [2.369, 1.226, 18.814], [9.433, 6.737, 18.85], [4.031, 2.494, 24.644], [2.085, 7.976, 20.273], [4.036, 6.374, 23.171], [9.283, 0.01, 22.883], [2.078, 8.407, 18.3], [4.03, 4.937, 24.702], [0.322, 9.018, 20.172], [2.276, 2.534, 22.691], [0.536, 4.934, 24.706], [9.278, 7.788, 22.691], [5.785, 0.011, 22.879], [7.496, 1.634, 20.962], [8.441, 5.872, 15.285], [3.912, 7.794, 15.749], [4.174, 5.39, 19.35], [7.458, 6.748, 21.023], [8.963, 4.166, 19.755], [5.785, 9.039, 24.269], [5.778, 2.537, 22.688], [5.261, 8.617, 16.972], [7.531, 4.939, 24.706], [9.48, 2.443, 20.608], [8.313, 10.148, 17.307], [0.526, 2.492, 24.647], [9.28, 3.789, 24.281], [7.491, 0.317, 19.016], [5.784, 5.258, 22.887], [3.795, 9.006, 20.535], [7.532, 6.377, 23.176], [6.484, 6.902, 13.742], [8.425, 3.372, 16.828], [2.286, 9.036, 24.269], [0.536, 6.371, 23.174], [2.29, 2.181, 20.602], [6.676, 7.248, 16.408], [2.292, 7.783, 22.684], [7.525, 2.496, 24.649], [4.04, 7.745, 24.642], [9.284, 5.262, 22.894], [0.244, 5.195, 19.447], [4.032, 1.125, 23.169], [4.26, 4.089, 15.643], [0.394, 6.541, 21.042], [0.566, 1.204, 21.12], [0.836, 3.586, 20.433], [0.541, 7.742, 24.641], [9.323, 1.179, 19.115], [2.284, 5.256, 22.884], [9.283, 9.04, 24.274], [5.566, 9.838, 18.601], [0.329, 4.371, 17.477], [0.534, 10.183, 24.7], [5.568, 8.134, 20.514], [4.233, 0.952, 18.162], [2.156, 6.027, 19.204], [2.281, 0.008, 22.88], [0.532, 1.124, 23.174], [2.282, 3.788, 24.277], [5.328, 7.144, 18.718], [5.785, 7.786, 22.684], [7.568, 9.207, 20.219], [4.138, 7.335, 13.503], [3.7, 10.184, 16.75], [8.168, 7.224, 12.036], [0.586, 8.465, 15.621], [4.167, 6.529, 21.02], [3.844, 4.988, 17.36], [4.476, 2.201, 16.564], [7.562, 5.245, 18.131], [1.957, 6.605, 16.696], [7.332, 3.228, 11.797], [10.439, 1.724, 16.339], [4.16, 1.331, 21.019], [6.004, 4.499, 19.742], [10.42, 6.461, 13.869], [3.704, 3.575, 20.056], [8.198, 0.341, 15.092], [0.503, 10.259, 17.907], [9.101, 8.808, 13.827], [4.39, 0.654, 14.918]]}, "structure_after_r2SCAN": {"cell_angstrom": [10.5, 10.5, 30.0], "elements": "O O O O O O Si O O O O Si O Si O O O O O O Si Si O O O Si O O Si Si O O Si O O O Si Si O O O Si O Si O Si O O O O O Si Si Si O O Si Si O Si O Si O Si O O O Si O O O Si O O O Hf O O O Hf Hf Hf O O O Hf Hf O O O O O O O O O O O Hf O O Hf O Hf O Hf O O Hf Hf O O Hf O O Hf Hf Hf O O O O O Hf Hf Hf O O O O O O Hf O O O Hf Hf O O Hf Hf O O O Ac O Ac O O O O Ac Ac Gd O O O O O Ac Ac O Gd", "tags": "10001101011011010100010001101011110100110100101110011000110110110010001012112222121121221212222111111221211221212112211222212111121221121112221211111111111111111111", "positions_angstrom": [[2.342, 6.63, 11.647], [0.661, 9.747, 8.269], [6.392, 0.08, 6.005], [7.056, 6.276, 7.894], [3.706, 2.713, 14.07], [6.859, 4.327, 9.915], [3.548, 4.322, 8.516], [5.306, 4.081, 12.434], [1.014, 5.761, 5.647], [2.065, 8.97, 10.453], [4.12, 1.771, 11.686], [2.032, 4.522, 5.945], [6.273, 1.346, 13.104], [6.861, 9.611, 10.015], [0.21, 8.219, 6.151], [8.745, 1.984, 9.535], [8.786, 9.761, 6.994], [3.468, 5.357, 9.743], [6.623, 9.384, 8.419], [3.448, 2.837, 9.164], [7.683, 5.137, 8.825], [5.239, 0.621, 12.054], [4.848, 4.446, 7.547], [6.923, 8.059, 6.069], [3.56, 4.6, 5.294], [10.38, 6.141, 9.608], [10.446, 4.047, 14.789], [0.083, 6.417, 8.058], [1.549, 10.209, 9.544], [8.781, 2.547, 8.019], [6.502, 8.276, 10.821], [8.702, 4.818, 12.775], [1.382, 7.941, 11.448], [4.515, 9.886, 12.823], [0.452, 0.403, 5.891], [2.678, 3.982, 11.912], [10.4, 6.648, 6.448], [6.131, 1.59, 6.572], [0.877, 5.014, 10.2], [6.151, 4.862, 15.424], [1.228, 3.154, 5.497], [2.348, 5.154, 10.905], [7.602, 1.926, 7.131], [0.953, 1.858, 6.458], [0.052, 7.414, 10.655], [5.069, 4.354, 5.94], [8.805, 5.903, 9.813], [5.989, 0.346, 10.618], [8.915, 1.546, 12.032], [2.431, 1.623, 7.067], [10.278, 2.245, 7.512], [3.984, 3.171, 12.53], [9.322, 0.885, 10.646], [3.51, 1.493, 8.259], [5.62, 2.829, 5.62], [5.017, 1.381, 7.725], [9.562, 5.186, 14.108], [10.134, 3.264, 16.281], [8.871, 6.285, 5.961], [6.958, 6.233, 15.11], [0.447, 0.592, 10.389], [7.275, 6.494, 6.303], [3.324, 5.454, 14.621], [0.077, 8.208, 14.125], [2.263, 4.556, 7.557], [8.531, 4.134, 7.887], [8.475, 9.97, 10.329], [10.399, 9.663, 6.824], [6.222, 5.468, 5.548], [3.064, 0.186, 9.068], [1.176, 8.583, 12.9], [7.186, 9.444, 6.884], [6.123, 1.78, 18.73], [4.111, 10.15, 24.543], [6.135, 10.012, 15.529], [9.229, 7.793, 20.436], [9.347, 2.503, 22.542], [7.607, 7.71, 24.498], [7.613, 10.152, 24.546], [5.858, 3.751, 24.126], [5.734, 2.714, 20.475], [7.61, 1.092, 23.021], [2.45, 1.24, 18.686], [9.515, 6.696, 18.72], [4.109, 2.457, 24.493], [2.174, 7.933, 20.145], [4.113, 6.337, 23.02], [9.36, -0.027, 22.732], [2.209, 8.399, 18.218], [4.108, 4.9, 24.551], [0.406, 8.956, 20.061], [2.353, 2.497, 22.54], [0.614, 4.896, 24.555], [9.355, 7.751, 22.54], [5.862, -0.026, 22.728], [7.582, 1.608, 20.84], [8.536, 5.83, 15.206], [4.075, 7.87, 15.58], [4.254, 5.364, 19.239], [7.545, 6.709, 20.889], [9.053, 4.131, 19.615], [5.863, 9.002, 24.118], [5.856, 2.5, 22.538], [5.405, 8.641, 16.859], [7.608, 4.901, 24.555], [9.575, 2.426, 20.474], [8.36, 10.197, 17.22], [0.604, 2.454, 24.496], [9.357, 3.751, 24.13], [7.589, 0.292, 18.926], [5.862, 5.221, 22.736], [3.899, 8.969, 20.431], [7.61, 6.34, 23.026], [6.582, 6.847, 13.668], [8.514, 3.19, 16.429], [2.364, 8.999, 24.118], [0.614, 6.334, 23.023], [2.366, 2.174, 20.467], [6.806, 7.258, 16.324], [2.369, 7.746, 22.534], [7.603, 2.458, 24.498], [4.117, 7.707, 24.491], [9.362, 5.224, 22.743], [0.325, 5.181, 19.316], [4.11, 1.088, 23.018], [4.352, 4.06, 15.577], [0.468, 6.486, 20.914], [0.657, 1.19, 20.986], [0.918, 3.548, 20.245], [0.619, 7.705, 24.49], [9.41, 1.181, 18.993], [2.362, 5.219, 22.733], [9.361, 9.003, 24.123], [5.676, 9.792, 18.551], [0.307, 4.375, 17.338], [0.612, 10.146, 24.549], [5.663, 8.107, 20.365], [4.326, 0.914, 18.125], [2.232, 6.0, 19.083], [2.358, -0.029, 22.729], [0.609, 1.086, 23.023], [2.36, 3.75, 24.126], [5.391, 7.108, 18.587], [5.863, 7.749, 22.534], [7.686, 9.17, 20.117], [4.267, 7.332, 13.342], [3.784, 10.139, 16.75], [8.242, 7.366, 12.018], [0.697, 8.497, 15.55], [4.244, 6.501, 20.892], [3.888, 4.922, 17.272], [4.532, 2.172, 16.521], [7.687, 5.167, 17.965], [2.102, 6.626, 16.573], [7.295, 3.258, 11.835], [10.663, 1.736, 16.17], [4.246, 1.304, 20.849], [6.072, 4.455, 19.558], [10.436, 6.565, 13.736], [3.793, 3.583, 20.018], [8.274, 0.638, 15.083], [0.596, 10.242, 17.792], [9.189, 8.937, 13.755], [4.334, 0.598, 14.879]]}, "run_times": ["melt and quench of 2 cells with the learned potential PET-MAD, 64 runs (164 atoms): 2,941 to 5,178 s each on 4 vCPUs (AMD EPYC, Intel Xeon).", "r²SCAN relaxation in VASP, 128 runs (164 atoms): 1,108 to 4,688 s each on 16 vCPUs (AMD EPYC, Intel Xeon).", "HSE06 single point in VASP, 4 runs (164 atoms): 1,620 to 2,258 s each on 16 vCPUs (AMD EPYC, Intel Xeon)."]}